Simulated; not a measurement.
{"formula": "Sr2Rh6P5", "space_group": "I4/mmm", "property": "relaxed structure and formation energy", "method": {"name": "r²SCAN", "program": "dft", "known_error": "On compounds other than oxides and halides in our tests, it missed measured formation enthalpies by 0.06 eV per atom and volumes by 1.6% on average. Its competing phases and elements may have used any of our builds. Put on one zero, their energies agreed within 0.13 meV per atom in nine of ten, but about one magnetic run in fifty ended in another state."}, "notes": ["A learned potential took the relaxation's first steps, and DFT finished it. No distortion of lower symmetry was looked for, except any that an order of spins or orbitals brings, so the crystal may be unstable against one.", "The hull is built from a list of measured and predicted phases of these elements, in the same method. Most of those were relaxed by a learned potential and then loosely by DFT, which in a few left the potential's cell as it was.", "In our tests the cohesive energies of 22 transition metals missed by 0.4 eV per atom on average, and a compound carries its elements' errors in proportion.", "The states at the Fermi level are averaged over about 0.1 eV.", "A label such as Rh1 counts that element's sites, in the structure's order.", "The formation energy is relative to fcc Sr (ferromagnetic in r²SCAN, unlike the real metal; the moments lower that metal by about 8 meV per Sr atom), fcc Rh and black P (measured enthalpies usually start from red P or else from white P, which lies higher).", "Our list of phases has no other structure of this formula, so none was compared."], "structure": {"cell": {"a": 3.92, "c": 29.413}, "sites": [["Sr", "4e", 0, 0, 0.1466], ["Rh", "4d", 0, 0.5, 0.25], ["Rh", "8g", 0, 0.5, 0.048], ["P", "2a", 0, 0, 0], ["P", "4e", 0, 0, 0.2936], ["P", "4e", 0, 0, 0.4098]], "relaxed_in": "r²SCAN", "before_relaxation": {"source": "a calculated one, made by putting other elements into a structure from the Materials Project or the Crystallography Open Database and relaxing it with the learned potential PET-OMat", "space_group": "I4/mmm", "cell": {"a": 3.953, "c": 29.28}, "sites": [["Sr", "4e", 0, 0, 0.1476], ["Rh", "4d", 0, 0.5, 0.25], ["Rh", "8g", 0, 0.5, 0.0485], ["P", "2a", 0, 0, 0], ["P", "4e", 0, 0, 0.2939], ["P", "4e", 0, 0, 0.4091]]}}, "values": {"formation_energy_eV_per_atom": -1.012, "energy_above_hull_meV_per_atom": 33, "cohesive_energy_eV_per_atom": 5.1, "band_gap_eV": 0.0, "states_at_fermi_level_per_eV_per_atom": 0.4, "unenhanced_sommerfeld_coefficient_mJ_per_K2_per_mol_of_atoms": 0.94, "density_g_per_cm3": 6.96, "volume_Å3_per_atom": 17.38, "magnetic_order": "none", "dimensions_of_bonding": 3, "is_polar": false, "nearest_neighbours_Å": {"Rh–P": 2.32, "Sr–P": 3.23}, "neighbours": {"Sr": "8 P (4 at 3.23 and 4 at 3.28 Å) [SrP₈ cube]", "Rh1": "4 P at 2.34 Å and 4 Rh at 2.77 Å [RhP₄ tetrahedron, angles 107 to 114°]", "Rh2": "4 P (2 at 2.32 and 2 at 2.42 Å) and 5 Rh (4 at 2.77 and 1 at 2.83 Å) [RhP₄ tetrahedron, angles 108 to 115°]", "P1": "8 Rh at 2.42 Å", "P2": "4 Rh at 2.34 Å and 4 Sr at 3.28 Å", "P3": "4 Rh at 2.32 Å and 4 Sr at 3.23 Å"}, "shortest_distances_of_other_pairs_Å": {"Sr–Rh": 3.5, "Sr–Sr": 3.92}, "lowest_mixture_of_other_formulas": [{"formula": "SrRh2P2", "space_group": "P3_221", "share_of_atoms": 0.769, "formation_energy_eV_per_atom": -1.105, "structure_is_by_analogy": true}, {"formula": "Rh2P", "space_group": "Fm-3m", "share_of_atoms": 0.231, "formation_energy_eV_per_atom": -0.844, "structure_is_from": "the Materials Project"}], "energy_above_that_mixture_meV_per_atom": 33}, "notes_on_the_results": {"notes": ["Through its 8 P, Sr shares faces with 4 Sr, edges with 4 Sr and 8 Rh, and corners with 16 Rh. Through its 4 P, Rh1 shares edges with 4 Sr and 4 Rh, and corners with 8 Sr and 4 Rh (Rh–P–Rh 114°). Through its 4 P, Rh2 shares edges with 2 Sr and 5 Rh, and corners with 4 Sr and 10 Rh (Rh–P–Rh 108 to 180°).", "No lower state came from starting with parallel or opposed spins."]}, "run_times": {"relaxation_and_ground_state": ["The learned potential PET-MAD, first guess at the structure, which DFT may not use (13 atoms): 12 s on 4 vCPUs (AMD EPYC).", "r²SCAN single point, 8 runs (13 atoms): from 9 s (200 k-points, light settings) to 29 s (243 k-points, spin-polarised, light settings) on 4 vCPUs (AMD EPYC), summing to 2.3 min.", "r²SCAN single point, 3 runs (26 atoms, 100 k-points, spin-polarised, light settings): 20 to 21 s each on 16 vCPUs (AMD EPYC), summing to 62 s.", "r²SCAN relaxation (13 atoms, 200 k-points, 5 steps): 12 s on 16 vCPUs (AMD EPYC).", "r²SCAN single point with band energies (13 atoms, 200 k-points, bands at 119 k-points): 13 s on 16 vCPUs (AMD EPYC).", "Together these used 33 vCPU-minutes."]}}